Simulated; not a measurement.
{"formula": "La3Mg2Sb3O14", "space_group": "R-3m", "property": "band gap", "method": {"name": "HSE06, without phonons or spin–orbit coupling, but for the values that name the coupling", "program": "dft"}, "notes": ["The change that spin–orbit coupling makes to the gap is from HSE06 made self-consistent with it."], "caution": "The crystal's structure or ground state is in some doubt; see the notes after the results.", "structure": {"cell": {"a": 7.497, "c": 17.744}, "sites": [["La", "9d", 0.5, 0, 0.5], ["Mg", "3a", 0, 0, 0], ["Mg", "3b", 0, 0, 0.5], ["Sb", "9e", 0.5, 0, 0], ["O", "6c", 0, 0, 0.111], ["O", "18h", 0.1327, 0.8673, 0.687], ["O", "18h", 0.1422, 0.8578, 0.4413]], "relaxed_in": "r²SCAN", "starting_structure": "a calculated one from the Open Quantum Materials Database"}, "values": {"band_gap_eV": 4.64, "gap_type": "direct", "valence_top_at": "Γ", "conduction_bottom_at": "Γ", "least_direct_gap_eV": 4.64, "band_gap_with_spin_orbit_eV": 4.57, "least_direct_gap_with_spin_orbit_eV": 4.57}, "ground_state": {"method": "r²SCAN", "program": "dft", "energy_above_hull_meV_per_atom": 7, "band_gap_eV": 3.66, "band_gap_with_spin_orbit_eV": 3.6, "magnetic_order": "none"}, "notes_on_the_results": {"notes": ["The remaining notes are on the crystal's structure and ground state.", "The crystal lies 7 meV per atom above another structure of this formula, one from our own calculations in space group Cm."], "on_the_method": {"known_error": "In our tests on crystals other than halides to which it gave 4 to 6 eV, HSE06 missed 14 measured band gaps by 0.4 eV on average, nearly always too narrow, and 28 edges of absorption by as much, either way."}}, "run_times": {"this_property": ["HSE06 single point with band energies (22 atoms, 3×3×3 k-mesh, bands at 3 k-points): 28 s on 16 vCPUs (AMD EPYC).", "HSE06 single point (22 atoms, 16 k-points): 14 s on 16 vCPUs (AMD EPYC).", "HSE06+SOC single point (22 atoms, 16 k-points): 84 s on 16 vCPUs (AMD EPYC).", "Together these used 34 vCPU-minutes."]}}